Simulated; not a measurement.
{"formula": "CaAg2Au4Ge", "space_group": "R-3m", "property": "electric field gradients and quadrupole couplings", "method": {"name": "r²SCAN", "program": "dft", "known_error": "These runs use's own PAW data, which differ from the ground state's."}, "notes": ["The gradients are for atoms at rest. Vzz is the tensor's principal value of largest size. A coupling is the size of eQVzz/h, for the isotope's tabulated quadrupole moment Q (Stone, IAEA, INDC(NDS)-0833, 2021). A site's number counts its element's sites in the structure's order.", "Spin–orbit coupling is left out, which can move the gradients at and beside Au. In our tests it moved some heavy elements' by next to nothing, and Bi's in Bi₂Se₃ by over half."], "caution": "Some of these results are doubtful; see the notes after them.", "values": {"sites": {"Ca": {"Vzz_1e21_V_per_m2": 0.45, "asymmetry": 0.0, "isotope": "43Ca", "quadrupole_coupling_size_MHz": 0.439, "highest_NQR_line_MHz": 0.094}, "Ag": {"Vzz_1e21_V_per_m2": -0.31, "asymmetry": 0.0}, "Au1": {"Vzz_1e21_V_per_m2": 5.55, "asymmetry": 0.0, "Vzz_axis": "along c (along its bonds to Ag and Ca)", "isotope": "197Au", "quadrupole_coupling_size_MHz": 73.4, "highest_NQR_line_MHz": 36.7}, "Au2": {"Vzz_1e21_V_per_m2": -6.04, "asymmetry": 0.0, "Vzz_axis": "along c (towards a neighbouring Ge)", "isotope": "197Au", "quadrupole_coupling_size_MHz": 79.9, "highest_NQR_line_MHz": 40.0}, "Ge": {"Vzz_1e21_V_per_m2": -6.75, "asymmetry": 0.0, "isotope": "73Ge", "quadrupole_coupling_size_MHz": 32.0, "highest_NQR_line_MHz": 5.34}}}, "structure": {"cell": {"a": 4.776, "c": 22.931}, "sites": [["Ca", "3a", 0, 0, 0], ["Ag", "6c", 0, 0, 0.2586], ["Au", "6c", 0, 0, 0.1332], ["Au", "6c", 0, 0, 0.3863], ["Ge", "3b", 0, 0, 0.5]], "relaxed_in": "r²SCAN", "starting_structure": "a calculated one from the Alexandria database"}, "ground_state": {"method": "r²SCAN", "program": "dft", "energy_above_hull_meV_per_atom": 140, "magnetic_order": "none"}, "notes_on_the_results": {"notes": ["At Au1, a coarser mesh of k-points changes the gradient by 7%.", "By Löwdin's projections in the DFT code, Au1's d orbitals hold 9.72 electrons, and dxy + dx²−y² − (dxz + dyz)/2 − dz² is −0.02, with z along the axis of Vzz; Au2's d orbitals hold 9.71 electrons, and dxy + dx²−y² − (dxz + dyz)/2 − dz² is +0.07, with z along the axis of Vzz. These counts move charge from anions to cations, so they compare only between sites with like neighbours, and to about 0.03 electron. A positive imbalance makes Vzz more positive, but uneven p orbitals, which aren't counted, often outweigh it.", "The gradient at Au1 and Au2 is less sure than the known error says. Those of linear gold(I) were 11 to 38% too small, and those of square-planar gold(III) up to 1.9 mm/s off, most of all where the measured one is near zero.", "At Ca, Ag and Ge, a coarser mesh of k-points may change the gradient by up to a quarter, or by 0.04 × 10²¹ V/m² where it is small."]}, "run_times": {"this_property": ["r²SCAN single point with electric field gradients (8 atoms, 2,916 k-points): 67 s on 4 vCPUs (Intel Xeon).", "r²SCAN single point with electric field gradients on a coarser k-mesh as a check (8 atoms, 1,323 k-points): 80 s on 4 vCPUs (Intel Xeon).", "r²SCAN single point (8 atoms, 784 k-points): 39 s on 4 vCPUs (Intel Xeon).", "Together these used 12 vCPU-minutes."]}}